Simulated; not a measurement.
{"formula": "CaSiB", "space_group": "P-6m2", "property": "orbital make-up of the electronic states", "method": {"name": "r²SCAN, with Löwdin's projections of the states", "program": "our DFT code", "known_error": "In our tests on 61 crystals, our DFT code and VASP agreed within 0.05 eV on a centre and 1 point on a share nine times in ten, but another choice of orbitals often changes a share by 10 to 60% of itself, and typically moves a centre by 0.1 eV, or by 0.3 for an early metal's d and 0.7 for a metal's p."}, "notes": ["Our DFT code projects the states on free atoms' orbitals, made orthogonal by Löwdin's method, and our own script averages over energy, so counts and shares are approximate.", "A shell's centre is the mean energy of the middle 80% of its filled states, over all its element's atoms, and its marks are the means around their 10% and 90% points. Its count includes its share of the bonds, so a formally empty shell has one too.", "Energies are from the Fermi level, and states are counted down to −17 eV. A shell may have gaps between its marks, so its centre is a mean and needn't be a level. Weight in a distant band can pull a mark far out, and the centre too.", "Densities of states are of both spins, and are converged to about 5%, except beside narrow peaks and in dips. Those at the Fermi level are averaged over about 0.1 eV, so beside a steep edge they take in its tail.", "The rest of the states lies in shells that aren't named, such as most elements' outer s, or in no orbital, as between the atoms. Most metals' empty p shells aren't projected on, so their neighbours' counts and shares take in part of that weight.", "The empty d shell of Ca is projected on for the shares, and not for the counts.", "The d shell of Ca is wide enough to take in part of the neighbours' states, so its weight at the Fermi level can be too high."], "structure": {"cell": {"a": 3.55, "c": 4.364}, "sites": [["Ca", "1a", 0, 0, 0], ["Si", "1d", "1/3", "2/3", 0.5], ["B", "1f", "2/3", "1/3", 0.5]], "relaxed_in": "r²SCAN", "starting_structure": "a calculated one from the Alexandria database"}, "values": {"filled_shells": {"Si 3p": {"electrons_per_atom": 3.0, "centre_eV": -4.0, "lower_mark_eV": -8.4, "upper_mark_eV": -1.5}, "B 2p": {"electrons_per_atom": 3.1, "centre_eV": -3.75, "lower_mark_eV": -8.4, "upper_mark_eV": -1.2}}, "states_at_the_fermi_level_per_eV_per_atom": 0.31, "mean_states_per_eV_per_atom_in_ranges_from_the_fermi_level": {"−1.5 to 0 eV": 0.21, "−0.3 to 0 eV": 0.29, "0 to 0.3 eV": 0.33, "0 to 1.5 eV": 0.25}, "shares_at_the_fermi_level_percent": {"Ca 3d": 52, "B 2p": 20, "Si 3p": 15, "the rest": 14}, "states_at_the_fermi_level_per_eV_per_atom_of_its_element": {"Ca 3d": 0.48, "Si 3p": 0.14, "B 2p": 0.19}}, "ground_state": {"method": "r²SCAN", "program": "our DFT code", "energy_above_hull_meV_per_atom": 97, "magnetic_order": "none"}, "notes_on_the_results": {"notes": ["Within 1.5 eV of the Fermi level the density of states, per eV and atom and averaged over about 0.1 eV, is highest (0.34) at +0.15 eV. Within 1.5 eV of the Fermi level it is lowest (0.17) at −1.20 eV."]}, "run_times": {"this_property": ["Our DFT code, r²SCAN single point with density of states, 2 runs (3 atoms, 1,152 k-points, 6,615-point k-mesh for the density of states): 18 s each on 4 vCPUs (Intel Xeon).", "Of these, the runs added for the analysis of the shells (methods run: r²SCAN) used 72 vCPU-seconds.", "Of these, the runs added for the analysis of the Fermi level (methods run: r²SCAN) used 72 vCPU-seconds.", "A calculation may also rest on runs that weren't added for it."]}}